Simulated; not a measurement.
{"formula": "TiZnGaAl", "space_group": "Pmmm", "property": "Bader charges", "method": {"name": "r²SCAN, with Bader's analysis of the density", "program": "our DFT code", "known_error": "In our tests on over 100 crystals, our DFT code's and VASP's mean charges of an element differed by 0.01 e in the median, and by about 0.3 e at most, in perchlorates, where our DFT code's match a calculation with all the electrons."}, "notes": ["A Bader charge is not an oxidation state: in a salt it's usually smaller, and in an alloy it also counts how the atoms share the space.", "Our own script averages the atoms' charges, and gives any maximum of the density on a bond between two like atoms of a non-metal or metalloid to those atoms.", "Electrons between the atoms, as in an electride, count as an atom's unless the density has a maximum there."], "structure": {"cell": {"a": 3.865, "b": 3.907, "c": 3.944}, "sites": [["Ti", "1a", 0, 0, 0], ["Zn", "1g", 0, 0.5, 0.5], ["Ga", "1f", 0.5, 0.5, 0], ["Al", "1d", 0.5, 0, 0.5]], "relaxed_in": "r²SCAN", "starting_structure": "a calculated one from the Alexandria database"}, "values": {"mean_charges_e": {"Ti": 1.08, "Zn": -0.61, "Ga": -0.89, "Al": 0.42}, "mean_basin_volumes_Å3": {"Ti": 11.3, "Zn": 16.2, "Ga": 18.7, "Al": 13.2}}, "ground_state": {"method": "r²SCAN", "program": "our DFT code", "energy_above_hull_meV_per_atom": 0, "magnetic_order": "none"}, "run_times": {"this_property": ["Our DFT code, r²SCAN single point with Bader charges (4 atoms, 3,456 k-points): 33 s on 4 vCPUs (AMD EPYC)."]}}